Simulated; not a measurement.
{"formula": "V12ZnSn3", "space_group": "Pmmm", "property": "electric field gradients and quadrupole couplings", "method": {"name": "r²SCAN", "program": "dft", "known_error": "In our tests on 74 crystals, none a known magnet or with a U, 83 quadrupole couplings lay typically 10% from the measured ones, but small ones can be far off, and in four salts with nearly degenerate d orbitals Fe's Mössbauer splittings were mostly 1.6 to 3 times too large."}, "notes": ["The gradients are for atoms at rest. Vzz is the tensor's principal value of largest size. A coupling is the size of eQVzz/h, for the isotope's tabulated quadrupole moment Q (Stone, IAEA, INDC(NDS)-0833, 2021). A site's number counts its element's sites in the structure's order.", "Spin–orbit coupling is left out, which can move the gradients at and beside Sn. In our tests it moved some heavy elements' by next to nothing, and Bi's in Bi₂Se₃ by over half.", "The remaining notes are on the crystal's structure and ground state.", "r²SCAN can give a metal moments that are too large, or that the real one lacks, and can choose the wrong order."], "caution": "Some of these results are doubtful; see the notes after them.", "structure": {"cell": {"a": 4.981, "b": 4.973, "c": 9.952}, "sites": [["V", "2m", 0, 0.2595, 0], ["V", "2n", 0, 0.2481, 0.5], ["V", "2s", 0.5, 0, 0.1206], ["V", "2s", 0.5, 0, 0.3731], ["V", "4x", 0.2537, 0.5, 0.2414], ["Zn", "1f", 0.5, 0.5, 0], ["Sn", "1h", 0.5, 0.5, 0.5], ["Sn", "2q", 0, 0, 0.2489]], "relaxed_in": "r²SCAN", "starting_structure": "a calculated one from the Alexandria database"}, "values": {"sites": {"V1": {"Vzz_1e21_V_per_m2": -1.52, "asymmetry": 0.32, "Vzz_axis": "at 53° to its shortest bond (to V)", "isotope": "51V", "quadrupole_coupling_size_MHz": 1.91, "highest_NQR_line_MHz": 0.405}, "V2": {"Vzz_1e21_V_per_m2": -2.1, "asymmetry": 0.68, "Vzz_axis": "at 28° to its shortest bond (to V)", "isotope": "51V", "quadrupole_coupling_size_MHz": 2.65, "highest_NQR_line_MHz": 0.539}, "V3": {"Vzz_1e21_V_per_m2": -1.78, "asymmetry": 0.56, "Vzz_axis": "at 63° to its shortest bond (to V)", "isotope": "51V", "quadrupole_coupling_size_MHz": 2.23, "highest_NQR_line_MHz": 0.463}, "V4": {"Vzz_1e21_V_per_m2": -2.44, "asymmetry": 0.42, "Vzz_axis": "at 20° to its shortest bond (to V)", "isotope": "51V", "quadrupole_coupling_size_MHz": 3.06, "highest_NQR_line_MHz": 0.644}, "V5": {"Vzz_1e21_V_per_m2": -1.85, "asymmetry": 0.42, "isotope": "51V", "quadrupole_coupling_size_MHz": 2.33, "highest_NQR_line_MHz": 0.491}, "Zn": {"Vzz_1e21_V_per_m2": -1.3, "asymmetry": 0.77, "isotope": "67Zn", "quadrupole_coupling_size_MHz": 3.83, "highest_NQR_line_MHz": 1.05}, "Sn1": {"Vzz_1e21_V_per_m2": 3.83, "asymmetry": 0.35}, "Sn2": {"Vzz_1e21_V_per_m2": 1.95, "asymmetry": 0.06}}}, "ground_state": {"method": "r²SCAN", "program": "dft", "energy_above_hull_meV_per_atom": 21, "magnetic_order": "antiferromagnetic"}, "notes_on_the_results": {"notes": ["By Löwdin's projections, V2's d orbitals hold 4.00 electrons, and dxy + dx²−y² − (dxz + dyz)/2 − dz² is −0.21, with z along the axis of Vzz; V4's d orbitals hold 4.00 electrons, and dxy + dx²−y² − (dxz + dyz)/2 − dz² is −0.20, with z along the axis of Vzz; V5's d orbitals hold 4.01 electrons, and dxy + dx²−y² − (dxz + dyz)/2 − dz² is −0.22, with z along the axis of Vzz. These counts move charge from anions to cations, so they compare only between sites with like neighbours, and to about 0.03 electron. A positive imbalance makes Vzz more positive, but uneven p orbitals, which aren't counted, often outweigh it.", "At Zn, Sn1 and Sn2, a coarser mesh of k-points may change the gradient by up to a quarter, or by 0.04 × 10²¹ V/m² where it is small.", "The gradients are those of the magnetic state, whose order, uneven filling of the orbitals or slight distortion can give a site a gradient or an asymmetry that the structure's symmetry forbids. Where it makes a site's atoms differ, the largest is given. Vzz runs from −1.85 to −1.80 at V5. An NQR line leaves out the hyperfine field of that order, which would split it.", "The remaining notes are on the crystal's structure and ground state.", "In its magnetic order, a distortion strains the crystal by up to 0.6% and shifts atoms by up to 0.06 Å, which is averaged out in the structure that is given."]}, "run_times": {"this_property": ["r²SCAN single point with electric field gradients, 2 runs (16 atoms, spin-polarised): 2.7 min (360 k-points) and 12 min (784 k-points) on 16 vCPUs.", "r²SCAN single point (16 atoms, 360 k-points, spin-polarised): 6.8 min on 16 vCPUs (Intel Xeon).", "Together these used 5.6 vCPU-hours."]}}